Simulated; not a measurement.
{"formula": "Mg5HfAu6", "space_group": "Immm", "property": "optical response and colour of a metal", "method": {"name": "r²SCAN", "program": "dft", "known_error": "In our tests on 21 metals, its reflectance near 633 nm missed the measured one by 4 percentage points in the median, but by 19 to 28 in copper, TiN and AuAl₂, and in an earlier test by 38 in VN."}, "notes": ["The spectrum is that of independent particles, without local fields or spin–orbit coupling. The free electrons' damping isn't calculated, but taken as 0.1 eV. The transitions between bands are smeared by 0.1 eV, and their lifetimes, which would smooth peaks and dips, are left out.", "A reflectance is a flat surface's at normal incidence, and the colour is that of its mirror reflection in daylight. They and ε are means over polarisations. The film is free-standing and has that mean ε, and the sunlight is AM1.5G. The sphere is far smaller than the wavelength, and a value for a range is a mean over photon energy.", "r²SCAN puts the filled d bands of Au too high, so any transitions from them begin too low, in a true metal by some tenths of an eV.", "The lowest plasmon is taken as the first energy at which ε₁ rises through zero with an ε₂ under 2, or under 5 if that zero is sharp. The strongest peak of energy loss can lie far higher. Over 8 eV ε₁ often grazes zero, so the plasmon can be many eV wide, and another zero could have counted. Its energy hasn't been tested against measurement."], "structure": {"cell": {"a": 4.669, "b": 6.595, "c": 14.016}, "sites": [["Mg", "2a", 0, 0, 0], ["Mg", "4i", 0, 0, 0.3301], ["Mg", "4j", 0.5, 0, 0.167], ["Hf", "2d", 0.5, 0, 0.5], ["Au", "4h", 0, 0.2426, 0.5], ["Au", "8l", 0, 0.2494, 0.1638]], "relaxed_in": "r²SCAN", "starting_structure": "a calculated one from the Alexandria database"}, "values": {"unscreened_plasma_energy_of_free_electrons_eV": 5.55, "least_unscreened_plasma_energy_over_polarisations_eV": 4.69, "polarisation_of_plasmon_and_onset": "along b", "lowest_plasmon_eV": 12.39, "interband_onset_eV": null, "reflectance_percent": {"450 nm": 71, "550 nm": 76, "633 nm": 77, "650 nm": 78}, "permittivity_at_633_nm": {"ε1": -19, "ε2": 15}, "interband_ε2": {"0.5 eV": 138, "0.75 eV": 74, "1 eV": 57, "1.25 eV": 38, "1.5 eV": 26, "2 eV": 14, "3 eV": 6.3, "5 eV": 4.3}, "plasmonic_quality_−ε1/ε2_at_633_nm": 1.3, "colour_CIELAB": {"L*": 90, "a*": -2, "b*": 4, "C*": 4}, "sunlight_absorbed_by_an_opaque_piece_percent": 23, "daylight_through_a_10_nm_film_percent": 26, "width_of_hyperbolic_range_eV": 0.0, "absorption_of_a_small_sphere_in_water_um2_per_um3": {"400 to 700 nm": 18, "700 to 1350 nm": 2.6}, "mean_interband_ε2_from_800_to_2500_nm": 61}, "ground_state": {"method": "r²SCAN", "program": "dft", "energy_above_hull_meV_per_atom": 20, "magnetic_order": "none"}, "notes_on_the_results": {"notes": ["The free electrons' plasma energy is 5.55 eV (5.5 along a, 6.3 along b and 4.7 along c). The plasmon is given for light polarised along b, where the crystal conducts best. That polarisation's ε₁ first rises through zero at 9.75 eV, but with an ε₂ of 2.1 that is too damped to count as a plasmon. With such a loss a zero counts only if its width is under a fifth of its energy, and this one's width is 4.13 eV. The lowest zero that is sharp, or has little loss, is the plasmon at 12.39 eV.", "For light polarised along b, the ε₂ of the transitions between bands is already over 1 at 0.3 eV, the lowest energy that is looked at, so no onset is given. A clear window, in which it stays under 1 just above the plasmon, is looked for only where the plasmon lies under 5 eV.", "At 633 nm, by axis, ε is −13 + 17i along a, −20 + 14i along b and −25 + 14i along c. Depending on the polarisation, it reflects 69% along a, 79% along b and 83% along c, a contrast of 14 points.", "The absorption of a small sphere of it in water has no strong, clear peak between 0.5 and 5 eV, but rises to 82 μm² per μm³ by 5 eV. The sphere's plasmon needs ε₁ near −3.5 and a small ε₂.", "From 4.94 eV to 5.20 eV, ε₁ is negative for one polarisation and positive for another. But to count as hyperbolic it has to be larger in size than ε₂ in both, and no such range is 0.05 eV wide. Within that stretch it comes nearest at 5.08 eV, where ε is −0.81 + 4.3i along a, −0.43 + 4.4i along b and 0.31 + 5.0i along c.", "The remaining notes are on the crystal's structure and ground state.", "The crystal's relaxation began in space group C2/m with 12 atoms in the primitive cell, and ended within 0.03 Å of the higher symmetry of space group Immm."]}, "run_times": {"this_property": ["r²SCAN single point with independent-particle optics (12 atoms, 243 k-points, 167 bands, k·p interpolation between the k-points): 67 s on 16 vCPUs (AMD EPYC)."]}}